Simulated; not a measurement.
{"formula": "Ca6SeS5", "space_group": "C2/m", "property": "effective masses", "method": {"name": "r²SCAN without spin–orbit coupling or phonons, as the bare bands' conductivity masses, averaged over each edge's carriers at 300 K", "program": "The DFT code and BoltzTraP2 26.3.1", "known_error": "In our tests against HSE06 with spin–orbit coupling, r²SCAN's mean masses were 8% off for the electrons of 12 semiconductors and 13% off for the holes of nine, which were mostly too light."}, "notes": ["A carrier's mass is the harmonic mean over directions.", "The distance to the next band is the least at one k-point, among the states within 0.1 eV of the edge.", "Coordinates of k are in the reciprocal axes of the conventional cell.", "The remaining notes are on the crystal's structure and ground state.", "The gap in r²SCAN is typically 20 to 30% too narrow, by our tests."], "structure": {"cell": {"a": 7.027, "b": 12.169, "c": 7.025, "beta": 109.48}, "sites": [["Ca", "4i", 0.2548, 0, 0.7464], ["Ca", "8j", 0.2461, 0.3303, 0.7476], ["Se", "2a", 0, 0, 0], ["S", "2d", 0, 0.5, 0.5], ["S", "4g", 0, 0.3334, 0], ["S", "4h", 0, 0.166, 0.5]], "relaxed_in": "r²SCAN", "starting_structure": "a calculated one from the Alexandria database"}, "values": {"electron_mass_mₑ": 0.43, "electron_density_of_states_mass_mₑ": 1.1, "effective_density_of_conduction_states_at_300_K_per_cm3": 2.8e+19, "conduction_bottom_at": "zone-boundary point k = (0.5, 0.5, −0.5)", "distance_to_the_next_conduction_band_eV": 0.69, "hole_mass_mₑ": 0.88, "hole_masses_by_direction_mₑ": {"at 3° from [10−1]": 0.89, "across that direction": 0.87}, "hole_density_of_states_mass_mₑ": 1.5, "effective_density_of_valence_states_at_300_K_per_cm3": 4.6e+19, "valence_top_at": "Γ", "distance_to_the_next_valence_band_eV": 0.0}, "ground_state": {"method": "r²SCAN", "program": "dft", "energy_above_hull_meV_per_atom": 5, "magnetic_order": "none"}, "run_times": {"this_property": ["r²SCAN single point with band energies, 6 runs (12 atoms, 36 k-points): from 10 s (bands at 64 k-points) to 26 s (bands at 295 k-points) on 16 vCPUs (AMD EPYC), summing to 96 s.", "BoltzTraP2, band interpolation and Boltzmann transport (12 atoms, 5 bands, 704 irreducible k-points): 35 s on 4 vCPUs (AMD EPYC).", "Together these used 28 vCPU-minutes."]}}